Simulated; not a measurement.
{"formula": "Zn3GaAlSe6", "space_group": "R3", "property": "self-trapping of a carrier as a small polaron", "of": {"carrier": "electron"}, "method": {"name": "r²SCAN supercell at one k-point, searched from several distortions in PBEsol, with the carrier's self-interaction avoided by taking its energy from an orbital of the distorted, neutral cell and its forces from a run with a twentieth of it, and corrected for the cell's size", "program": "VASP 6.6.1, with our DFT code for the permittivities, and pydefect 0.10.1 for the correction", "known_error": "In 34 cases in oxides and halides, of which only three were free holes, it agreed with measurement on whether a carrier traps itself."}, "notes": ["The supercell has 55 atoms, and its images lie 10.2 Å apart. In that cell, at one mean-value k-point, away from Γ, VASP relaxed one starting distortion with PBEsol, and then with r²SCAN the lowest that stayed localised. In r²SCAN, at that k-point, the undistorted cell's lowest empty orbital is 58% on Se, 33% on Ga and 6% on Al, counting only what lies within spheres about the atoms, which would miss much of it if it is s-like. The electron's level is the energy of the lowest empty orbital of the distorted, neutral cell.", "A starting distortion around a single atom was calculated for Ga, and for no other element.", "The remaining notes are on the crystal's structure and ground state.", "The gap in r²SCAN is typically 20 to 30% too narrow, by our tests."], "values": {"trapping_energy_eV": 0.0}, "structure": {"cell": {"a": 6.867, "c": 19.354}, "sites": [["Zn", "9b", 0.0057, 0.3154, 0], ["Ga", "3a", 0, 0, 0.1647], ["Al", "3a", 0, 0, 0.5006], ["Se", "3a", 0, 0, 0.2907], ["Se", "3a", 0, 0, 0.6261], ["Se", "3a", 0, 0, 0.9478], ["Se", "9b", 0.0005, 0.3363, 0.127]], "relaxed_in": "r²SCAN", "starting_structure": "a calculated one, made by putting other elements into a structure from the Materials Project or the Crystallography Open Database and relaxing it with the learned potential PET-OMat"}, "ground_state": {"method": "r²SCAN", "program": "our DFT code", "energy_above_hull_meV_per_atom": 22, "magnetic_order": "none"}, "notes_on_the_results": {"notes": ["A localised electron is only metastable, and costs 0.19 eV more than a free one at the conduction-band bottom. So the trapping energy is given as 0. Its level lies 0.54 eV below that edge, and the distortion costs 0.73 eV.", "38% of its orbital is on one Ga, with 50% in all on four Se nearby. The Ga's 4 bonds to Se, of 2.43 Å, lengthen by between 0.16 and 0.19 Å.", "These energies already include pydefect's correction for the cell's small size, mostly for the ions' polarisation beyond it. It lowers the electron's energy by 0.09 eV and deepens its level by 0.19 eV, but those parts depend on the supercell, and only the totals belong to the crystal. The correction uses a high-frequency permittivity of 6.1 to 6.2 by axis, and a static permittivity of 9.0 to 9.7 by axis."]}, "run_times": {"this_property": ["Our DFT code, r²SCAN single point (11 atoms, 50 k-points): 6 s on 4 vCPUs (AMD EPYC).", "Our DFT code, r²SCAN DFPT Γ-point phonons, permittivity and Born charges with their ground state (11 atoms, 4×4×4 k-mesh, further k-points of its own for the field's response): 84 s on 16 vCPUs (AMD EPYC).", "pydefect, finite-size charge corrections, 2 runs: 2 to 3 s each on 4 vCPUs (AMD EPYC)."]}}